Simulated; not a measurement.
{"formula": "SrAg3Mn4O12", "space_group": "Im-3", "property": "orbital make-up of the electronic states", "method": {"name": "r²SCAN+U (U = 1.7 eV on Mn), with Löwdin's projections of the states", "program": "our DFT code", "known_error": "In our tests on eleven compounds of Cr to Ni, VASP's U, which acts on other orbitals than our DFT code's, gave the d states 1 to 9 points more of the valence edge, in one made the lowest empty state another band's, and moved the d states' centre up by up to 0.4 eV and the anion's p down by up to 0.6 in the five where those were compared, while another choice of orbitals often changes a share by 10 to 60% of itself."}, "notes": ["Our DFT code projects the states on free atoms' orbitals, made orthogonal by Löwdin's method, and our own script averages over energy, so counts and shares are approximate.", "A shell's centre is the mean energy of the middle 80% of its filled states, over all its element's atoms, and its marks are the means around their 10% and 90% points. Its count includes its share of the bonds, so a formally empty shell has one too.", "What a shell has below the lowest energy that is counted, as in the 2s bands of N, O and F, is left out, so its count can be short.", "Energies are from the Fermi level, and states are counted down to −12 eV. A shell may have gaps between its marks, so its centre is a mean and needn't be a level. Weight in a distant band can pull a mark far out, and the centre too.", "The U lowers the filled states of the shell that it acts on and raises the empty ones, so these figures depend on its size.", "Densities of states are of both spins, and are converged to about 5%, except beside narrow peaks and in dips. Those at the Fermi level are averaged over about 0.1 eV, so beside a steep edge they take in its tail.", "The rest of the states lies in shells that aren't named, such as most elements' outer s, or in no orbital, as between the atoms. Most metals' empty p shells aren't projected on, so their neighbours' counts and shares take in part of that weight.", "The empty d shell of Sr is projected on for the shares, and not for the counts.", "The d shell of Sr is wide enough to take in part of the neighbours' states, so its weight at the Fermi level can be too high.", "The remaining notes are on the crystal's structure and ground state.", "r²SCAN+U can choose the wrong magnetic order, or give one to a crystal that really has none."], "caution": "The crystal's structure or ground state is in some doubt; see the notes after the results.", "values": {"filled_shells": {"Ag 4d": {"electrons_per_atom": 9.1, "centre_eV": -4.7, "lower_mark_eV": -6.8, "upper_mark_eV": -2.4}, "Mn 3d": {"electrons_per_atom": 4.9, "centre_eV": -4.44, "lower_mark_eV": -6.6, "upper_mark_eV": -1.5}, "O 2p": {"electrons_per_atom": 5.0, "centre_eV": -3.9, "lower_mark_eV": -6.6, "upper_mark_eV": -1.6}}, "states_at_the_fermi_level_per_eV_per_atom": 0.19, "mean_states_per_eV_per_atom_in_ranges_from_the_fermi_level": {"−1.5 to 0 eV": 0.27, "−0.3 to 0 eV": 0.16, "0 to 0.3 eV": 0.39, "0 to 1.5 eV": 0.29}, "shares_at_the_fermi_level_percent": {"O 2p": 44, "Mn 3d": 30, "Ag 4d": 19, "the rest": 7}, "states_at_the_fermi_level_per_eV_per_atom_of_its_element": {"Ag 4d": 0.25, "Sr 4d": 0.018, "Mn 3d": 0.29, "O 2p": 0.14}}, "structure": {"cell": {"a": 7.521}, "sites": [["Ag", "6b", 0, 0.5, 0.5], ["Sr", "2a", 0, 0, 0], ["Mn", "8c", 0.25, 0.25, 0.25], ["O", "24g", 0, 0.1845, 0.3005]], "relaxed_in": "r²SCAN+U (U = 1.7 eV on Mn)", "starting_structure": "a calculated one from the Open Quantum Materials Database"}, "ground_state": {"method": "r²SCAN+U", "program": "our DFT code", "energy_above_hull_meV_per_atom": 39, "magnetic_order": "ferromagnetic", "kind_of_order_is_decided_in_this_method": false}, "notes_on_the_results": {"notes": ["Within 1.5 eV of the Fermi level the density of states, per eV and atom and averaged over about 0.1 eV, is highest (1.18) at the lower end of that range. Unaveraged, it is under 0.002, as in a gap or a very light band, from about −1.08 to −0.88 eV.", "The remaining notes are on the crystal's structure and ground state.", "The magnetic order is undecided, since the lowest states are too close to rank with confidence.", "The electrons with a U may settle in several states, and this is the lowest that a search found in this cell.", "The crystal comes out as a metal with its U, which suits insulators: a U favours moments, and an order of charges or orbitals that would open a gap can be missed."]}, "run_times": {"this_property": ["Our DFT code, r²SCAN+U single point with density of states, 2 runs (20 atoms, 7×7×7 k-mesh, 13×13×13 k-mesh for the density of states, spin-polarised): 54 to 55 s each on 16 vCPUs.", "Of these, the runs added for the analysis of the shells (methods run: r²SCAN+U) used 15 vCPU-minutes.", "Of these, the runs added for the analysis of the Fermi level (methods run: r²SCAN+U) used 14 vCPU-minutes.", "A calculation may also rest on runs that weren't added for it."]}}